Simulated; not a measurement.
{"material": "amorphous Si₇₈B₁₃Al₉ oxynitride with 71% N", "nominal_atomic_percent": {"Al": 3.76, "B": 5.43, "N": 41.35, "O": 16.89, "Si": 32.57}, "how_its_cells_were_made": "The learned potential PET-MAD-S 1.6 cooled 6 melts of about 99 atoms (starting temperature 3800 to 4200 K) at 100 to 120 K/ps, with its pressure corrected to DFT's, to 45% of their starting temperature, and then to 300 K in a few ps. VASP, in r²SCAN+rVV10 without spin, then relaxed each glass's atoms and volume at 0 K. Springs kept the hot anions from pairing. So fast a quench leaves more disorder than a real glass has, and the composition may really crystallise or unmix.", "cell": "Number 1 of 6. One cell's values scatter about the glass's.", "atoms_in_the_cell": {"Al": 4, "B": 5, "N": 41, "O": 16, "Si": 32}, "structure": {"method": "A learned potential's quench, last relaxed in r²SCAN+rVV10 by our DFT code.", "cubic_cell_side_angstrom": 10.355, "positions_angstrom": {"Al": [[8.8, 10.01, 0.33], [3.78, 0.83, 3.33], [3.52, 5.73, 0.94], [8.84, 6.02, 9.54]], "B": [[10.06, 1.21, 8.21], [9.95, 6.54, 2.42], [6.09, 3.89, 5.46], [2.25, 9.17, 4.21], [10.02, 3.4, 3.39]], "N": [[0.27, 6.29, 1.19], [2.8, 6.94, 2.26], [8.24, 6.12, 7.86], [7.23, 6.36, 0.14], [7.02, 4.05, 9.29], [5.21, 5.49, 1.8], [2.11, 2.3, 5.4], [4.59, 3.69, 5.78], [4.29, 8.55, 6.48], [3.85, 1.67, 7.66], [2.17, 4.3, 0.62], [8.52, 6.6, 5.23], [5.17, 1.13, 0.03], [5.14, 9.55, 8.73], [2.2, 7.86, 4.75], [4.24, 8.93, 0.89], [5.47, 6.04, 7.6], [9.0, 0.49, 2.03], [3.59, 2.35, 2.21], [1.45, 8.9, 0.68], [10.28, 0.1, 9.28], [2.64, 9.75, 3.03], [6.46, 4.7, 4.13], [1.51, 8.29, 7.49], [10.16, 3.97, 4.76], [0.99, 3.08, 2.88], [0.31, 6.33, 3.64], [3.49, 7.05, 9.58], [8.63, 7.08, 2.36], [8.75, 3.18, 2.81], [2.47, 5.0, 4.49], [0.36, 0.61, 7.07], [4.67, 6.3, 4.93], [9.62, 4.31, 10.02], [6.71, 8.13, 6.5], [7.09, 9.26, 0.79], [6.58, 2.63, 1.97], [4.58, 1.06, 4.93], [2.9, 5.67, 7.27], [9.21, 8.18, 10.26], [0.75, 6.36, 9.22]], "O": [[2.1, 10.03, 5.43], [9.21, 8.62, 7.25], [7.4, 0.43, 4.18], [9.29, 2.31, 8.22], [0.41, 5.97, 6.45], [1.54, 1.53, 0.61], [6.44, 7.47, 3.55], [6.95, 4.13, 6.54], [8.33, 1.85, 0.07], [6.75, 2.58, 4.88], [4.62, 4.89, 9.81], [6.43, 0.42, 6.66], [5.29, 0.44, 2.37], [8.93, 8.9, 4.14], [10.2, 0.78, 4.45], [2.86, 10.18, 9.36]], "Si": [[0.72, 5.03, 0.12], [6.26, 1.01, 5.15], [8.92, 0.07, 3.68], [4.09, 5.87, 8.53], [4.34, 0.79, 8.91], [1.01, 1.0, 5.57], [3.67, 5.1, 5.69], [2.64, 8.57, 6.25], [3.94, 8.64, 9.6], [5.62, 6.0, 3.45], [1.5, 3.61, 4.45], [5.08, 1.97, 1.51], [8.23, 1.97, 1.7], [7.14, 3.39, 3.41], [6.12, 5.13, 0.29], [0.43, 7.6, 0.14], [5.7, 9.38, 7.13], [8.54, 3.19, 9.44], [1.38, 6.49, 7.63], [5.32, 7.15, 6.24], [6.9, 5.06, 7.83], [1.44, 0.09, 10.24], [3.82, 2.16, 6.08], [9.95, 5.66, 5.07], [5.58, 9.95, 0.94], [8.23, 7.37, 6.76], [2.02, 6.49, 3.7], [2.08, 2.84, 1.54], [7.84, 7.7, 0.92], [2.82, 8.57, 1.78], [8.05, 7.54, 3.87], [0.18, 9.37, 7.73]]}}, "density": {"method": "The volume that VASP's r²SCAN+rVV10 gave after the learned potential's quench.", "known_error": "It was 4% from the measured density (root mean square) in 45 oxide glasses and dense films.", "g_per_cm3": 2.83}, "thermal_conductivity": {"method": "Calculated by the harmonic theory of Allen and Feldman, in r²SCAN+rVV10 without spin, by our plane-wave PAW DFT code. That relaxed the cell's atoms again at its volume, to 0.003 eV/Å, and found its force constants by perturbation theory, at 500 eV and Γ. They were interpolated to 4×4×4 wavevectors, with the long-ranged forces of the Born charges. A mode's diffusivity sums its couplings to the others by the heat flux, and we gave that sum's delta function a Gaussian's standard deviation of 1.8 meV, which is four spacings of the lower half of the modes. The modes have Bose–Einstein statistics, and the structure is frozen at every temperature. Anharmonicity, the long free paths of sound waves, any electrons' heat and a film's interfaces are left out.", "known_error": "It usually reads low, and it failed its check on films. For about 55 bulk oxide glasses at room temperature, it gave a median 0.8 of the measured value, and 0.65 to 1.1 for eight in ten. About a quarter of those were measured as diffusivities, which we multiplied by our own heat capacities. For 19 oxide and nitride films the median was 0.8 too, but that range was 0.5 to 1.6, and it predicted the changes between one laboratory's films no better than assuming none. In–Zn and In–Ga–Zn oxides read 0.45 to 0.75, and no oxide of Hf or Zr could be checked. Other temperatures are nearly unchecked, and the cold values can be much lower still, as Si₃N₄'s was at 100 K.", "cautions": ["Some of these results are doubtful; see the notes after them."], "at_300_k_w_per_m_k": 1.25, "along_x_y_and_z_at_300_k_w_per_m_k": [1.32, 1.1, 1.32], "by_temperature_w_per_m_k": {"100 K": 0.467, "150 K": 0.746, "200 K": 0.962, "250 K": 1.12, "300 K": 1.25, "400 K": 1.41, "500 K": 1.51, "600 K": 1.58}, "notes_on_the_results": {"cautions": ["In this cell, halving or doubling the Gaussian changes the value at 100 K by 16%."]}}, "dielectric_response": {"method": "Perturbation theory in r²SCAN+rVV10 by our DFT code, on a shifted 2×2×2 mesh, with the ions' part from the harmonic modes at Γ. One soft mode can dominate that part in a cell.", "known_error": "These weren't themselves checked against measurements. In 356 oxide cells both constants were a median 2% above those of a method in VASP, whose static constant erred by about 25% against measured oxides. That one was 1.6 to 1.8 times too high for five of nine films with much La or Zr, and only 0.4 to 0.6 of the four highest measured constants, those of Nb₂O₅, SrTa₂O₆, LaLuO₃ and a bismuth borate.", "electronic_dielectric_constant": 3.56, "static_dielectric_constant": 7.28, "mean_born_charges_e": {"Al": 2.82, "B": 2.1, "N": -2.3, "O": -2.01, "Si": 3.27}}, "run_times": ["r²SCAN+rVV10 relaxation, perturbation theory with a field and Allen–Feldman sums in our DFT code (98 atoms): 344 s on 16 vCPUs (AMD EPYC)."]}